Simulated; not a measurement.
{"formula": "Sr5(BO3)3Br", "space_group": "C222_1", "property": "electric field gradients and quadrupole couplings", "method": {"name": "r²SCAN", "program": "dft", "known_error": "In our tests on 74 crystals, 83 quadrupole couplings of various elements lay typically 10% from the measured ones, and within 25% four times in five, though small ones can be far off."}, "notes": ["The gradients are for atoms at rest. Vzz is the tensor's principal value of largest size. A coupling is the size of eQVzz/h, for the isotope's tabulated quadrupole moment Q (Stone, IAEA, INDC(NDS)-0833, 2021). A site's number counts its element's sites in the structure's order.", "The remaining notes are on the crystal's structure and ground state.", "The gap in r²SCAN is typically 20 to 30% too narrow, by our tests."], "caution": "Some of these results are doubtful; see the notes after them.", "values": {"sites": {"Sr1": {"Vzz_1e21_V_per_m2": 5.16, "asymmetry": 0.48, "isotope": "87Sr", "quadrupole_coupling_size_MHz": 38.0, "highest_NQR_line_MHz": 6.22}, "Sr2": {"Vzz_1e21_V_per_m2": -5.97, "asymmetry": 0.96, "isotope": "87Sr", "quadrupole_coupling_size_MHz": 44.0, "highest_NQR_line_MHz": 6.76}, "Sr3": {"Vzz_1e21_V_per_m2": -9.1, "asymmetry": 0.1, "isotope": "87Sr", "quadrupole_coupling_size_MHz": 67.1, "highest_NQR_line_MHz": 11.2}, "Sr4": {"Vzz_1e21_V_per_m2": -5.68, "asymmetry": 0.92, "isotope": "87Sr", "quadrupole_coupling_size_MHz": 41.9, "highest_NQR_line_MHz": 6.49}, "B1": {"Vzz_1e21_V_per_m2": 2.61, "asymmetry": 0.14, "isotope": "11B", "quadrupole_coupling_size_MHz": 2.56, "highest_NQR_line_MHz": 1.28}, "B2": {"Vzz_1e21_V_per_m2": 2.68, "asymmetry": 0.05, "isotope": "11B", "quadrupole_coupling_size_MHz": 2.63, "highest_NQR_line_MHz": 1.32}, "O1": {"Vzz_1e21_V_per_m2": -5.67, "asymmetry": 0.54, "isotope": "17O", "quadrupole_coupling_size_MHz": 3.51, "highest_NQR_line_MHz": 1.0}, "O2": {"Vzz_1e21_V_per_m2": -5.01, "asymmetry": 0.84, "isotope": "17O", "quadrupole_coupling_size_MHz": 3.1, "highest_NQR_line_MHz": 0.842}, "O3": {"Vzz_1e21_V_per_m2": -6.04, "asymmetry": 0.6, "isotope": "17O", "quadrupole_coupling_size_MHz": 3.74, "highest_NQR_line_MHz": 1.06}, "O4": {"Vzz_1e21_V_per_m2": -5.34, "asymmetry": 0.69, "isotope": "17O", "quadrupole_coupling_size_MHz": 3.31, "highest_NQR_line_MHz": 0.921}, "O5": {"Vzz_1e21_V_per_m2": -5.8, "asymmetry": 0.62, "isotope": "17O", "quadrupole_coupling_size_MHz": 3.59, "highest_NQR_line_MHz": 1.01}, "Br": {"Vzz_1e21_V_per_m2": -4.06, "asymmetry": 0.03, "Vzz_axis": "at 80° to its shortest bond (to Sr)", "isotope": "79Br", "quadrupole_coupling_size_MHz": 30.3, "highest_NQR_line_MHz": 15.2}}}, "structure": {"cell": {"a": 10.052, "b": 14.142, "c": 7.584}, "sites": [["Sr", "4a", 0.2423, 0, 0], ["Sr", "4b", 0, 0.3631, 0.25], ["Sr", "4b", 0, 0.6355, 0.25], ["Sr", "8c", 0.1375, 0.1305, 0.4282], ["B", "4a", 0.627, 0, 0], ["B", "8c", 0.1947, 0.2113, 0.0278], ["O", "4a", 0.4887, 0, 0], ["O", "8c", 0.1174, 0.1469, 0.1166], ["O", "8c", 0.1429, 0.2988, 0.986], ["O", "8c", 0.1738, 0.3112, 0.4856], ["O", "8c", 0.1918, 0.498, 0.8399], ["Br", "4b", 0, 0.9378, 0.25]], "relaxed_in": "r²SCAN", "starting_structure": "a calculated one from the Materials Project"}, "ground_state": {"method": "r²SCAN", "program": "dft", "energy_above_hull_meV_per_atom": 10, "magnetic_order": "none"}, "notes_on_the_results": {"notes": ["Among the atoms of Br, Vzz lies along 2 different directions.", "By Löwdin's projections, Br's p orbital along the axis of Vzz holds 1.79 electrons, and the two across it 1.77 each on average. These counts move charge from anions to cations, so they compare only between sites with like neighbours, and to about 0.03 electron. In our tests an imbalance of under 0.2 electron followed the gradient poorly.", "Where the asymmetry is near 1, Vzz's sign and axis say little."]}, "run_times": {"this_property": ["r²SCAN single point with electric field gradients (36 atoms, 72 k-points): 16 s on 16 vCPUs (AMD EPYC).", "r²SCAN single point (36 atoms, 72 k-points): 22 s on 16 vCPUs (AMD EPYC).", "Together these used 10 vCPU-minutes."]}}